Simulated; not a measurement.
{"formula": "SrPdPt4", "space_group": "P-6m2", "property": "relaxed structure and formation energy", "method": {"name": "r²SCAN", "program": "our DFT code", "known_error": "On alloys and other crystals with few anions or none in our tests, it missed measured formation enthalpies by 0.05 eV per atom and volumes by 1.5% on average. Its competing phases and elements may have used any of our builds. Put on one zero, their energies agreed within 0.13 meV per atom in nine of ten, but about one magnetic run in fifty ended in another state."}, "notes": ["A learned potential took the relaxation's first steps, and DFT finished it. No distortion of lower symmetry was looked for, except any that an order of spins or orbitals brings, so the crystal may be unstable against one.", "The values with spin–orbit coupling rest on a further run, with no atom moved. All the others leave it out. In our tests on six compounds, our DFT code and VASP differed by 0.01 eV per atom on average in the coupling's effect on the formation energy.", "The hull is built from a list of measured and predicted phases of these elements, in the same method. Most of those were relaxed by a learned potential and then loosely by DFT, which in a few left the potential's cell as it was.", "In our tests the cohesive energies of 22 transition metals missed by 0.4 eV per atom on average, and a compound carries its elements' errors in proportion.", "The states at the Fermi level are averaged over about 0.1 eV.", "A label such as Pt1 counts that element's sites, in the structure's order.", "The formation energy is relative to fcc Sr (ferromagnetic in r²SCAN, unlike the real metal; the moments lower that metal by about 8 meV per Sr atom), fcc Pd (ferromagnetic in r²SCAN, unlike the real metal; the moments lower that metal by about 10 meV per Pd atom) and fcc Pt.", "Our list of phases has no other structure of this formula, so none was compared."], "values": {"formation_energy_eV_per_atom": -0.591, "energy_above_hull_meV_per_atom": 0, "cohesive_energy_eV_per_atom": 5.36, "band_gap_eV": 0.0, "states_at_fermi_level_per_eV_per_atom": 0.58, "unenhanced_sommerfeld_coefficient_mJ_per_K2_per_mol_of_atoms": 1.36, "density_g_per_cm3": 14.51, "volume_Å3_per_atom": 18.58, "magnetic_order": "none", "formation_energy_with_spin_orbit_eV_per_atom": -0.569, "band_gap_with_spin_orbit_eV": 0.0, "states_at_fermi_level_with_spin_orbit_per_eV_per_atom": 0.55, "dimensions_of_bonding": 3, "is_polar": false, "nearest_neighbours_Å": {"Pd–Pt": 2.69, "Pt–Pt": 2.69, "Sr–Pd": 3.13}, "neighbours": {"Sr": "3 Pd at 3.13 Å and 15 Pt (3 at 3.13 and 12 at 3.48 Å)", "Pd": "9 Pt (6 at 2.69 and 3 at 3.13 Å) and 3 Sr at 3.13 Å", "Pt1": "6 Pt at 2.69 Å, 3 Sr at 3.13 Å and 3 Pd at 3.13 Å", "Pt2": "2 Pd at 2.69 Å, 6 Pt (2 at 2.69, 2 at 2.71 and 2 at 2.72 Å) and 4 Sr at 3.48 Å [icosahedron]"}, "lowest_mixture_of_other_formulas": [{"formula": "SrPt5", "space_group": "P6/mmm", "share_of_atoms": 0.5, "formation_energy_eV_per_atom": -0.601, "structure_is_from": "the Materials Project"}, {"formula": "SrPd2Pt3", "space_group": "P6/mmm", "share_of_atoms": 0.5, "formation_energy_eV_per_atom": -0.566, "structure_is_from": "OQMD"}], "energy_above_that_mixture_meV_per_atom": -7}, "structure": {"cell": {"a": 5.427, "c": 4.372}, "sites": [["Sr", "1a", 0, 0, 0], ["Pd", "1c", "1/3", "2/3", 0], ["Pt", "1e", "2/3", "1/3", 0], ["Pt", "3k", 0.4998, 0.5002, 0.5]], "relaxed_in": "r²SCAN", "before_relaxation": {"source": "a guess, made by putting other elements into another crystal's structure, and relaxing or resizing it with learned potentials", "space_group": "P-6m2", "cell": {"a": 5.428, "c": 4.37}, "sites": [["Sr", "1a", 0, 0, 0], ["Pd", "1c", "1/3", "2/3", 0], ["Pt", "1e", "2/3", "1/3", 0], ["Pt", "3k", 0.4998, 0.5002, 0.5]]}}, "notes_on_the_results": {"notes": ["The relaxed crystal is itself among the listed phases, one built by analogy with a form of CePdPt₄.", "No lower state came from starting with parallel spins."]}, "run_times": {"relaxation_and_ground_state": ["The learned potential PET-MAD, first guess at the structure, which DFT may not use (6 atoms): 15 s on 4 vCPUs (AMD EPYC).", "Our DFT code, r²SCAN single point, 5 runs (6 atoms): from 8 s (392 k-points, light settings) to 14 s (392 k-points, spin-polarised, light settings) on 4 vCPUs (AMD EPYC), summing to 60 s.", "Our DFT code, r²SCAN relaxation, 2 runs (6 atoms): 13 s (441 k-points, 4 steps) and 26 s (891 k-points, 5 steps) on 4 vCPUs (AMD EPYC).", "Our DFT code, r²SCAN single point with band energies (6 atoms, 576 k-points, bands at 166 k-points): 20 s on 4 vCPUs (AMD EPYC).", "Our DFT code, r²SCAN single point with density of states (6 atoms, 189 k-points, 1,512-point k-mesh for the density of states): 16 s on 4 vCPUs (AMD EPYC).", "Our DFT code, r²SCAN+SOC single point with density of states (6 atoms, 189 k-points, 1,512-point k-mesh for the density of states): 17 s on 16 vCPUs (AMD EPYC).", "Together these used 15 vCPU-minutes."]}}